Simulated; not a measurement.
{"formula": "MgPdSn", "space_group": "F-43m", "property": "phonon-limited electrical resistivity", "method": {"name": "Harmonic phonons and their coupling to the electrons by linear response in PBEsol, with spin–orbit coupling, and then the Boltzmann equation, whose result our own script scales to the converged plasma energy", "program": "dft", "known_error": "In our tests on 16 heavy metals it gave 0.6 to 1.3 times the measured resistivities, and typically 0.85 times."}, "notes": ["The mesh of phonons stands for a supercell 13 Å wide. The electrons' smearing of 0.4 eV, with which the phonons were calculated, can hide a weak charge-density wave. For the sums over the Fermi surface, the phonons and their coupling were interpolated onto a much denser mesh.", "The wire is a square one along an edge of the cubic cell, whose walls scatter every electron diffusely. Wires in other directions may differ: in our two tests on cubic metals, they gave up to 7% more in NiAl, and about twice as much in ReO₃.", "In our tests on 19 superconductors, which were without spin–orbit coupling, λ in PBEsol missed the value inferred from experiment by a factor of 1.4 on average.", "It's in PBEsol since we don't run r²SCAN's linear response with spin–orbit coupling."], "caution": "Some of these results are doubtful; see the notes after them.", "values": {"resistivity_300K_microohm_cm": 6.6, "resistivity_rise_300K_percent_per_K": 0.35, "resistivity_77K_microohm_cm": 1.2, "resistivity_of_8nm_wire_along_best_of_three_axes_300K_microohm_cm": 17, "current_weighted_mean_free_path_300K_nm": 15, "drude_lifetime_300K_fs": 14, "electronic_thermal_conductivity_by_wiedemann_franz_300K_W_per_m_K": 110, "plasma_energy_eV": 7.4, "root_mean_square_fermi_speed_1e6_m_per_s": 1.0, "states_of_both_spins_at_fermi_level_per_eV_per_atom": 0.43, "electron_phonon_coupling_lambda": 0.32, "transport_electron_phonon_coupling": 0.31, "phonon_energy_below_which_half_of_the_transport_coupling_lies_meV": 14, "phonon_energy_below_which_half_of_the_resistivity_at_77K_lies_meV": 10}, "structure": {"cell": {"a": 6.3}, "sites": [["Mg", "4a", 0, 0, 0], ["Pd", "4c", 0.25, 0.25, 0.25], ["Sn", "4b", 0.5, 0.5, 0.5]], "relaxed_in": "r²SCAN", "starting_structure": "a calculated one, made by putting other elements into a structure from the Materials Project or the Crystallography Open Database and relaxing it with the learned potential PET-OMat"}, "ground_state": {"method": "r²SCAN", "program": "dft", "energy_above_hull_meV_per_atom": 0, "magnetic_order": "none"}, "notes_on_the_results": {"notes": ["The values aren't for the structure given, but for the one to which it relaxes again in PBEsol without spin–orbit coupling, where its volume is 1.3% smaller.", "In μΩ cm, the resistivity is 1207 times the transport coupling, λ_tr, over the square of the plasma energy in eV, times 0.97 for how fully 300 K excites the phonons, and times 0.99 for the rest: the current favours the states that scatter least, and the bands change within kT of the Fermi level. The rise with temperature and the value at 77 K are by Ziman's formula, which at 77 K lay 10 to 80% above the full Boltzmann equation in our tests.", "The mean free path isn't scaled to the converged plasma energy, and its convergence with the mesh for the Fermi surface wasn't checked. With an eighth of the points on the mesh for the Fermi surface, the resistivity comes out within 1%, and the wire's differs by under 1%. The full mesh's density of states is within 3% of the converged one. The phonons' own mesh wasn't refined. The phonons were calculated directly at none of the wavevectors that would double the primitive cell, so an instability there could be missed."]}, "run_times": {"this_property": ["PBEsol single point (3 atoms, 5×5×5 k-mesh): 4 s on 4 vCPUs (Intel Xeon).", "PBEsol relaxation, 2 runs (3 atoms): 7 s (9×9×9 k-mesh, 5 steps) and 14 s (15×15×15 k-mesh, 4 steps) on 4 vCPUs (Intel Xeon).", "PBEsol+SOC DFPT electron–phonon coupling with its ground state, Boltzmann resistivity and Eliashberg equations (3 atoms, 9×9×9 k-mesh, 3×3×3 q-mesh, 22×22×22 fine k- and q-mesh): 4.3 min on 60 vCPUs (AMD EPYC).", "Together these used 4.3 vCPU-hours."]}}